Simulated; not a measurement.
{"formula": "Fe7Ni5P4", "space_group": "P1", "property": "Bader charges", "method": {"name": "r²SCAN, with Bader's analysis of the density", "program": "our DFT code", "known_error": "In our tests on over 100 crystals, our DFT code's and VASP's mean charges of an element differed by 0.01 e in the median, and by about 0.3 e at most, in perchlorates, where our DFT code's match a calculation with all the electrons."}, "notes": ["Sites are numbered by element in the order of the structure's list, and are given only where an element's atoms differ by 0.05 e or more.", "A Bader charge is not an oxidation state: in a salt it's usually smaller, and in an alloy it also counts how the atoms share the space.", "Our own script averages the atoms' charges, and gives any maximum of the density on a bond between two like atoms of a non-metal or metalloid to those atoms.", "Electrons between the atoms, as in an electride, count as an atom's unless the density has a maximum there.", "The remaining notes are on the crystal's structure and ground state.", "r²SCAN puts the magnetic metals Cr, Fe and Co too low in energy beside many of their compounds, so one that has been made can seem unstable, most of all where that element is among its competing phases.", "r²SCAN can give a metal moments that are too large, or that the real one lacks, and can choose the wrong order."], "values": {"mean_charges_e": {"Fe": 0.42, "Ni": 0.0, "P": -0.74}, "charges_of_unlike_sites_e": {"Fe1": 0.4, "Fe2": 0.45, "Fe3": 0.4, "Fe4": 0.38, "Fe5": 0.47, "Fe6": 0.44, "Fe7": 0.4, "Ni1": -0.02, "Ni2": -0.03, "Ni3": 0.13, "Ni4": -0.04, "Ni5": -0.03, "P1": -0.75, "P2": -0.74, "P3": -0.79, "P4": -0.68}, "mean_basin_volumes_Å3": {"Fe": 10.3, "Ni": 10.5, "P": 13.2}}, "structure": {"cell": {"a": 4.41, "b": 6.717, "c": 6.711, "alpha": 83.18, "beta": 71.1, "gamma": 71.04}, "sites": [["Fe", "1a", 0, 0, 0], ["Fe", "1a", 0.0392, 0.8594, 0.6436], ["Fe", "1a", 0.3726, 0.1514, 0.2194], ["Fe", "1a", 0.5129, 0.2207, 0.851], ["Fe", "1a", 0.6139, 0.5873, 0.7053], ["Fe", "1a", 0.6822, 0.7923, 0.3651], ["Fe", "1a", 0.7786, 0.372, 0.062], ["Ni", "1a", 0.0843, 0.2415, 0.6435], ["Ni", "1a", 0.1861, 0.5754, 0.0868], ["Ni", "1a", 0.3259, 0.5183, 0.4287], ["Ni", "1a", 0.6249, 0.7957, 0.9864], ["Ni", "1a", 0.7566, 0.1374, 0.422], ["P", "1a", 0.1012, 0.528, 0.7913], ["P", "1a", 0.1976, 0.8452, 0.278], ["P", "1a", 0.4712, 0.9502, 0.6911], ["P", "1a", 0.8959, 0.4271, 0.3724]], "relaxed_in": "r²SCAN", "starting_structure": "a calculated one from the Materials Project"}, "ground_state": {"method": "r²SCAN", "program": "our DFT code", "energy_above_hull_meV_per_atom": 12, "magnetic_order": "ferromagnetic"}, "run_times": {"this_property": ["Our DFT code, r²SCAN single point with Bader charges (16 atoms, 640 k-points, spin-polarised): 9.1 min on 16 vCPUs (Intel Xeon)."]}}